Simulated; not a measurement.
{"formula": "FeAl3", "space_group": "P4_2/mnm", "property": "point defect", "of": {"defect": "interstitial H"}, "method": {"name": "HSE06 supercell at one k-point, with the atoms held where r²SCAN left them after a search in PBEsol, and corrected for its size", "program": "VASP 6.6.1, with our DFT code for the band gap and the permittivities, and pydefect 0.10.1 for the correction", "known_error": "Hydrogen's levels were 0.09 eV from measured ones on average in eight semiconductors."}, "notes": ["Charges from +1 to −1 were calculated, in a supercell of 64 atoms whose images lie 10.8 Å apart. There, at one mean-value k-point, away from Γ, VASP relaxed ten defect structures with PBEsol, and then, with r²SCAN, the best at each charge that the defect held. A relaxation stops, often at its first step in the second functional, once it is predicted to gain under 4 meV more in the first or 8 meV in the second, and that gain is counted. One that runs out of steps may have up to 50 meV left. The size correction (after Kumagai and Oba) uses a static permittivity of 34 to 53 by axis.", "Only its likeliest places were calculated, so a lower one may have been missed. Only the nearest neighbours are listed, so longer bonds may be left out.", "HSE06 may make the gap of a non-magnetic compound of Fe far too wide, as it does pyrite's by over 1 eV, so levels may lie nearer one edge or both than is given.", "The remaining notes are on the crystal's structure and ground state.", "r²SCAN puts the magnetic metals Cr, Fe and Co too low in energy beside many of their compounds, so one that has been made can seem unstable, most of all where that element is among its competing phases.", "In an intermetallic compound, boride, carbide or silicide of a transition metal, the gap in r²SCAN can be too wide as well as too narrow."], "caution": "Some of these results are doubtful; see the notes after them.", "values": {"host_band_gap_eV": 0.66}, "structure": {"cell": {"a": 6.239, "c": 6.265}, "sites": [["Fe", "4f", 0.1544, 0.1544, 0], ["Al", "4c", 0, 0.5, 0], ["Al", "8j", 0.344, 0.344, 0.2628]], "relaxed_in": "r²SCAN", "starting_structure": "a calculated one from the Alexandria database"}, "ground_state": {"method": "r²SCAN", "program": "our DFT code", "energy_above_hull_meV_per_atom": 19, "magnetic_order": "none"}, "notes_on_the_results": {"notes": ["VASP then ran HSE06 on two of the defect's structures and on the perfect cell, with the atoms held. Those are the states that were stable in r²SCAN or might become so, and the hybrid hasn't tested any other charge. The valence-band top is the perfect cell's highest level, moved by r²SCAN's step from its k-point to the true top, and the gap of 0.7 eV is HSE06's by our DFT code.", "In a hybrid, at least one of this crystal's defects came out stable throughout the gap with its spin spread over many atoms. So the host's own atoms probably take moments in any cell that has spin, which then lies far too low beside those that were run without it. No charge or level here is settled.", "As the Fermi level rises through the gap, the defect's charge seems to go from +1 to −1. (+1/−1) isn't settled, and came out 0.63 eV above the valence-band top and 0.03 eV below the conduction-band bottom. It takes more than one electron at once, but there the charge 0 lies 0.02 eV higher by a hydrogen-like estimate, so near that a negative U isn't shown.", "Counting from the valence-band top, the study from r²SCAN's energies, in the same gap, has (+1/−1) at 0.50 eV.", "At a charge of +1, it has 1 Fe at 1.52 Å. At a charge of −1, it has 4 Al at 2.01 Å."]}, "run_times": {"this_property": ["Our DFT code, r²SCAN single point (16 atoms, 36 k-points): 6 s on 4 vCPUs (Intel Xeon Platinum 8488C).", "Our DFT code, HSE06 single point with band energies (16 atoms, 54 k-points, bands at 3 k-points): 60 s on 16 vCPUs (Intel Xeon).", "Our DFT code, r²SCAN single point with band energies (16 atoms, 5×5×5 k-mesh, bands at 4 k-points): 8 s on 4 vCPUs (Intel Xeon 6975P-C).", "Our DFT code, r²SCAN DFPT Γ-point phonons, permittivity and Born charges with their ground state (16 atoms, 5×5×5 k-mesh, further k-points of its own for the field's response): 42 s on 16 vCPUs (AMD EPYC).", "pydefect, finite-size charge corrections, 12 runs: 2 to 4 s each on 4 vCPUs (Intel Xeon), summing to 27 s.", "Its runs, timed or not, include those on the perfect crystal, and the semilocal search for the defect's structures."]}}